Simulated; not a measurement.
{"formula": "BaLaCuRuO6", "space_group": "P1", "property": "effective masses", "method": {"name": "r²SCAN without spin–orbit coupling or phonons, as the bare bands' conductivity masses, averaged over each edge's carriers at 300 K", "program": "The DFT code and BoltzTraP2 26.3.1", "known_error": "We have no test on magnets, whose masses depend strongly on the functional."}, "notes": ["A carrier's mass is the harmonic mean over directions.", "The distance to the next band is the least at one k-point, among the states within 0.1 eV of the edge.", "The moments are held in their order, which a real crystal may have lost at 300 K. Another order, even of nearly the same energy, can halve or double a heavy mass.", "The remaining notes are on the crystal's structure and ground state.", "r²SCAN binds monovalent Cu in oxides too weakly against divalent Cu and the metal, by about 0.1 eV for each Cu atom in our test against measurement. So it makes Cu₂O unstable against CuO and Cu, though the real one is stable.", "r²SCAN can choose the wrong magnetic order, or give one to a crystal that really has none."], "caution": "Some of these results are doubtful; see the notes after them.", "values": {"electron_mass_mₑ": 1.9, "electron_masses_by_direction_mₑ": {"at 10° from a": 0.86, "at 10° from b": 2.8, "normal to the ab plane": 41}, "electron_density_of_states_mass_mₑ": 4.9, "effective_density_of_conduction_states_at_300_K_per_cm3": 2.7e+20, "distance_to_the_next_conduction_band_of_its_spin_eV": 0.41, "hole_mass_mₑ": 2.7, "hole_masses_by_direction_mₑ": {"at 6° from the normal to the ab plane": 1.1, "at 6° from [110]": 8.3, "at 7° from [1−10]": 12}, "hole_density_of_states_mass_mₑ": 6.4, "effective_density_of_valence_states_at_300_K_per_cm3": 4.1e+20, "distance_to_the_next_valence_band_of_its_spin_eV": 0.1}, "structure": {"cell": {"a": 5.45, "b": 5.466, "c": 5.731, "alpha": 61.87, "beta": 61.66, "gamma": 89.95}, "sites": [["Ba", "1a", 0, 0, 0], ["La", "1a", 0.4967, 0.4967, 0.0025], ["Cu", "1a", 0.2469, 0.7549, 0.5], ["Ru", "1a", 0.7514, 0.2565, 0.5], ["O", "1a", 0.072, 0.4732, 0.4594], ["O", "1a", 0.4698, 0.0638, 0.4735], ["O", "1a", 0.5198, 0.0572, 0.9582], ["O", "1a", 0.5418, 0.5431, 0.507], ["O", "1a", 0.9181, 0.9238, 0.563], ["O", "1a", 0.9952, 0.4693, 0.043]], "relaxed_in": "r²SCAN", "starting_structure": "a calculated one from the Alexandria database"}, "ground_state": {"method": "r²SCAN", "program": "dft", "energy_above_hull_meV_per_atom": 34, "magnetic_order": "antiferromagnetic", "kind_of_order_is_decided_in_this_method": false}, "notes_on_the_results": {"notes": ["The gap of these bands, 0.77 eV, is well under HSE06's, 2.49, but HSE06 can overstate the gaps of such compounds, so either may be the nearer.", "The magnetic cell is twice as large as the crystal's primitive cell. That folds the bands, so the next band can be the same one, brought from another wavevector.", "The remaining notes are on the crystal's structure and ground state.", "The crystal's relaxation began in space group I-4 with 10 atoms in the primitive cell, and didn't keep that symmetry.", "The magnetic order is undecided, since the states that were compared may fill their orbitals differently.", "Without a U, the gap in r²SCAN of a compound with moments on an open d shell can be several times too narrow.", "The ground state leaves out spin–orbit coupling, which is strong on Ru, and can change or remove the moments, and with them the order and any gap."]}, "run_times": {"this_property": ["r²SCAN single point with band energies, 6 runs (20 atoms, 256 k-points, spin-polarised): from 46 s (bands at 1 k-point) to 2.4 min (bands at 320 k-points) on 16 vCPUs (AMD EPYC), summing to 11 min.", "BoltzTraP2, band interpolation and Boltzmann transport (20 atoms, 12 bands, 639 irreducible k-points): 14 s on 4 vCPUs (AMD EPYC).", "Together these used 2.8 vCPU-hours."]}}